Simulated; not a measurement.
{"formula": "Th8In", "space_group": "I4/mmm", "property": "orbital make-up of the electronic states", "method": {"name": "r²SCAN, with Löwdin's projections of the states", "program": "our DFT code", "known_error": "In our tests on 61 crystals, our DFT code and VASP agreed within 0.05 eV on a centre and 1 point on a share nine times in ten, but another choice of orbitals often changes a share by 10 to 60% of itself, and typically moves a centre by 0.1 eV, or by 0.3 for an early metal's d and 0.7 for a metal's p."}, "notes": ["Our DFT code projects the states on free atoms' orbitals, made orthogonal by Löwdin's method, and our own script averages over energy, so counts and shares are approximate.", "A shell's centre is the mean energy of the middle 80% of its filled states, over all its element's atoms, and its marks are the means around their 10% and 90% points. Its count includes its share of the bonds, so a formally empty shell has one too.", "Energies are from the Fermi level, and states are counted down to −12 eV, or −17 for Th 6d, In 5s and In 5p. A shell may have gaps between its marks, so its centre is a mean and needn't be a level. Weight in a distant band can pull a mark far out, and the centre too.", "Densities of states are of both spins, and are converged to about 5%, except beside narrow peaks and in dips. Those at the Fermi level are averaged over about 0.1 eV, so beside a steep edge they take in its tail.", "The rest of the states lies in shells that aren't named, such as most elements' outer s, or in no orbital, as between the atoms. Most metals' empty p shells aren't projected on, so their neighbours' counts and shares take in part of that weight.", "The d shell of Th is wide enough to take in part of the neighbours' states, so its weight in the filled states and at the Fermi level can be too high.", "The f shell of Th is empty in the free atom, so its count is mixed in from other states, and its weight in the filled states and at the Fermi level depends much on the projection.", "These states are calculated without spin–orbit coupling, which would split In 5p, Th 5f and Th 6d."], "values": {"filled_shells": {"Th 6d": {"electrons_per_atom": 2.9, "centre_eV": -1.48, "lower_mark_eV": -2.8, "upper_mark_eV": -0.3}, "Th 5f": {"electrons_per_atom": 0.4, "centre_eV": -0.83, "lower_mark_eV": -2.0, "upper_mark_eV": -0.1}, "In 5s": {"electrons_per_atom": 1.1, "centre_eV": -5.66, "lower_mark_eV": -6.1, "upper_mark_eV": -2.7}, "In 5p": {"electrons_per_atom": 1.9, "centre_eV": -1.93, "lower_mark_eV": -3.1, "upper_mark_eV": -0.5}}, "states_at_the_fermi_level_per_eV_per_atom": 1.33, "mean_states_per_eV_per_atom_in_ranges_from_the_fermi_level": {"−1.5 to 0 eV": 1.24, "−0.3 to 0 eV": 1.2, "0 to 0.3 eV": 1.39, "0 to 1.5 eV": 1.51}, "shares_at_the_fermi_level_percent": {"Th 6d": 61, "Th 5f": 26, "In 5p": 3, "In 5s": 1, "the rest": 9}, "states_at_the_fermi_level_per_eV_per_atom_of_its_element": {"Th 6d": 0.91, "Th 5f": 0.4, "In 5s": 0.11, "In 5p": 0.37}}, "structure": {"cell": {"a": 10.816, "c": 4.889}, "sites": [["Th", "8h", 0.3359, 0.3359, 0], ["Th", "8i", 0.3297, 0, 0], ["In", "2a", 0, 0, 0]], "relaxed_in": "r²SCAN", "starting_structure": "a calculated one from the Alexandria database"}, "ground_state": {"method": "r²SCAN", "program": "our DFT code", "energy_above_hull_meV_per_atom": 48, "magnetic_order": "none"}, "notes_on_the_results": {"notes": ["Within 1.5 eV of the Fermi level the density of states, per eV and atom and averaged over about 0.1 eV, is highest (2.02) at the upper end of that range. Within 1.5 eV of the Fermi level it is lowest (1.07) at −1.10 eV."]}, "run_times": {"this_property": ["Our DFT code, r²SCAN single point with density of states (9 atoms, 8×8×8 k-mesh, 15×15×15 k-mesh for the density of states): 74 s on 16 vCPUs (Intel Xeon)."]}}